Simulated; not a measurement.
{"formula": "KMoO3(IO3)", "space_group": "P2_1/c", "property": "refractive index and optical absorption", "method": {"name": "r²SCAN by independent particles, moved to HSE06's gap, without excitons, local fields, phonons or spin–orbit coupling", "program": "dft", "known_error": "In our tests on 54 crystals with direct gaps over 1.2 eV, it missed the refractive index measured below the gap by 3% on average, while Abbe numbers were about a quarter too high, and absorption near the edge was often only half the measured."}, "notes": ["If p, d or f levels of I form a band edge, spin–orbit coupling mixes them, which can brighten a weak or forbidden transition, though not one that parity forbids, and can shrink the spread between polarisations.", "The onsets share the error of HSE06's gap. In our tests on 35 oxides of early transition metals to which it gave over 4 eV, HSE06's gap was always wider than the measured one, mostly an edge of absorption, by 1.0 eV on average.", "The remaining notes are on the crystal's structure and ground state.", "In a wide-gap oxide of Ti, V, Nb, Ta, Mo or W, the gap in r²SCAN is typically 0 to 15% below the measured edge of absorption, by our tests."], "values": {"refractive_index_at_long_wavelengths": 2.01, "electronic_permittivity": 4.04, "refractive_index_at_589_nm": 2.07, "refractive_index_at_589_nm_by_polarisation": {"perpendicular to the ab plane": 2.03, "along a": 2.08, "along b": 2.11}, "birefringence_at_long_wavelengths": 0.063, "birefringence_at_589_nm": 0.076, "abbe_number": 22, "onset_of_direct_absorption_at_1_per_μm_eV": 4.44, "onset_above_band_gap_eV": 0.09, "onset_of_direct_absorption_at_10_per_μm_eV": 4.67, "direct_absorption_at_589_nm_per_μm": 0, "efficiency_of_an_ideal_solar_cell_0.5_μm_thick_by_direct_absorption_percent": 0.0}, "structure": {"cell": {"a": 7.536, "b": 7.497, "c": 10.77, "beta": 112.26}, "sites": [["K", "4e", 0.0847, 0.2302, 0.4259], ["Mo", "4e", 0.4889, 0.4984, 0.2199], ["I", "4e", 0.3092, 0.6756, 0.4552], ["O", "4e", 0.0651, 0.7145, 0.3519], ["O", "4e", 0.2703, 0.5473, 0.589], ["O", "4e", 0.268, 0.5693, 0.1011], ["O", "4e", 0.3487, 0.0259, 0.8678], ["O", "4e", 0.3555, 0.0505, 0.3566], ["O", "4e", 0.4717, 0.2421, 0.6981]], "relaxed_in": "r²SCAN", "starting_structure": "a calculated one from the Materials Project"}, "ground_state": {"method": "r²SCAN", "program": "dft", "energy_above_hull_meV_per_atom": 0, "magnetic_order": "none"}, "notes_on_the_results": {"notes": ["Every transition is moved up by 0.97 eV, which makes the least direct gap 4.35 eV, as in HSE06. That is also its band gap.", "The transition across r²SCAN's least direct gap, at Γ, is weak: its Kane energy 2|p|²/m is 0.05 eV, as a mean over polarisations. That is summed over the 2 transitions within about 0.03 eV of the lowest. The first transition at that point whose mean Kane energy is 1 eV or more lies 1.12 eV higher.", "Some polarisation reaches 1 per μm at 4.40 eV, and at 4.55 eV all of them do, a spread of 0.15 eV. The first polarisation lies along b and the last nearly perpendicular to the ab plane, 90° apart.", "Up to 11 eV, the mean ε₂, smoothed by 0.1 eV, has peaks of 5.4 at 5.7 eV, 4.8 at 7.1 eV and 5.0 at 8.0 eV."]}, "run_times": {"this_property": ["HSE06 single point with band energies (36 atoms, 12 k-points, bands at 6 k-points): 38 s on 16 vCPUs (AMD EPYC).", "r²SCAN single point with independent-particle optics (36 atoms, 36 k-points, 18-point k-mesh for the optics, 288 bands, k·p interpolation between the k-points): 52 s on 16 vCPUs (AMD EPYC).", "r²SCAN single point with independent-particle optics (36 atoms, 36 k-points, 1 k-point for the optics, 79 empty bands): 27 s on 16 vCPUs (AMD EPYC).", "Together these used 31 vCPU-minutes."]}}